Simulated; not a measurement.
{"formula": "BaCaAgAu", "space_group": "Amm2", "property": "orbital make-up of the electronic states", "method": {"name": "r²SCAN, with Löwdin's projections of the states", "program": "our DFT code", "known_error": "In our tests on 61 crystals, our DFT code and VASP agreed within 0.05 eV on a centre and 1 point on a share nine times in ten, but another choice of orbitals often changes a share by 10 to 60% of itself, and typically moves a centre by 0.1 eV, or by 0.3 for an early metal's d and 0.7 for a metal's p."}, "notes": ["Our DFT code projects the states on free atoms' orbitals, made orthogonal by Löwdin's method, and our own script averages over energy, so counts and shares are approximate.", "A shell's centre is the mean energy of the middle 80% of its filled states, over all its element's atoms, and its marks are the means around their 10% and 90% points. Its count includes its share of the bonds, so a formally empty shell has one too.", "Energies are from the Fermi level, and states are counted down to −12 eV, or −17 for Ba 5p. A shell may have gaps between its marks, so its centre is a mean and needn't be a level. Weight in a distant band can pull a mark far out, and the centre too.", "Densities of states are of both spins, and are converged to about 5%, except beside narrow peaks and in dips. Those at the Fermi level are averaged over about 0.1 eV, so beside a steep edge they take in its tail.", "The empty d shells of Ba and Ca are projected on for the shares, and not for the counts.", "The d shells of Ba and Ca are wide enough to take in part of the neighbours' states, so their weight at the Fermi level can be too high.", "These states are calculated without spin–orbit coupling, which would split Au 5d and Ba 5p."], "caution": "Some of these results are doubtful; see the notes after them.", "structure": {"cell": {"a": 4.725, "b": 4.348, "c": 11.887}, "sites": [["Ba", "2a", 0, 0, 0], ["Ca", "2b", 0.5, 0, 0.2781], ["Ag", "2b", 0.5, 0, 0.5824], ["Au", "2a", 0, 0, 0.7231]], "relaxed_in": "r²SCAN", "starting_structure": "a calculated one from the Alexandria database"}, "values": {"filled_shells": {"Ba 5p": {"electrons_per_atom": 6.0, "centre_eV": -14.17, "lower_mark_eV": -14.3, "upper_mark_eV": -14.0}, "Ag 4d": {"electrons_per_atom": 9.9, "centre_eV": -5.22, "lower_mark_eV": -5.7, "upper_mark_eV": -4.3}, "Au 5d": {"electrons_per_atom": 9.8, "centre_eV": -4.59, "lower_mark_eV": -5.5, "upper_mark_eV": -4.1}}, "states_at_the_fermi_level_per_eV_per_atom": 0.66, "mean_states_per_eV_per_atom_in_ranges_from_the_fermi_level": {"−1.5 to 0 eV": 0.33, "−0.3 to 0 eV": 0.49, "0 to 0.3 eV": 0.7, "0 to 1.5 eV": 0.88}, "shares_at_the_fermi_level_percent": {"Ba 5d": 37, "Ca 3d": 19, "Au 5d": 1, "Ag 4d": 1, "the rest": 41}, "states_at_the_fermi_level_per_eV_per_atom_of_its_element": {"Ba 5d": 0.99, "Ca 3d": 0.5, "Ag 4d": 0.029, "Au 5d": 0.039}}, "ground_state": {"method": "r²SCAN", "program": "our DFT code", "energy_above_hull_meV_per_atom": 53, "magnetic_order": "none"}, "notes_on_the_results": {"notes": ["Within 1.5 eV of the Fermi level the density of states, per eV and atom and averaged over about 0.1 eV, is highest (1.20) at +1.00 eV. Within 1.5 eV of the Fermi level it is lowest (0.053) at −1.45 eV.", "The rest of the states lies in shells that aren't named, such as most elements' outer s, or in no orbital, as between the atoms. At the Fermi level it is so large that the named shells are a poor description. Most metals' empty p shells aren't projected on, so their neighbours' counts and shares take in part of that weight."]}, "run_times": {"this_property": ["Our DFT code, r²SCAN single point with density of states, 2 runs (4 atoms, 648 k-points, 3,584-point k-mesh for the density of states): 25 to 27 s each on 16 vCPUs (AMD EPYC).", "Of these, the runs added for the analysis of the shells (methods run: r²SCAN) used 6.7 vCPU-minutes.", "Of these, the runs added for the analysis of the Fermi level (methods run: r²SCAN) used 7.2 vCPU-minutes.", "A calculation may also rest on runs that weren't added for it."]}}